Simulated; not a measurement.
{"formula": "Rb4NpPu3S8", "space_group": "R-3m", "property": "effective masses", "method": {"name": "r²SCAN+rVV10 without spin–orbit coupling or phonons, as the bare bands' conductivity masses, averaged over each edge's carriers at 300 K", "program": "The DFT code and BoltzTraP2 26.3.1", "known_error": "We have no test on magnets or on bands as narrow as its electrons', whose masses depend strongly on the functional, and whose real carriers often hop as small polarons."}, "notes": ["A carrier's mass is the harmonic mean over directions.", "The distance to the next band is the least at one k-point, among the states within 0.1 eV of the edge.", "A density-of-states mass is that of one band with both spins which would hold as many carriers.", "The moments are held in their order, which a real crystal may have lost at 300 K. Another order, even of nearly the same energy, can halve or double a heavy mass.", "Values are capped at 50 mₑ. A heavier mass is only rough, and the interpolation's noise can make it far too light.", "The calculated cell is nearly 4 copies of a smaller one. That folds the bands, so the next band can be the same one, brought from another wavevector.", "In reality an actinide's 5f bands are much changed by spin–orbit coupling and by correlation, which are left out, so the figures for any edge that is made of them are only a rough guide.", "The remaining notes are on the crystal's structure and ground state.", "A partly filled 5f shell has several states in r²SCAN, and a calculation can end in one that is up to 0.1 eV per atom above the lowest, with another gap and another ranking of the magnetic orders.", "The ground state's moments on neptunium and plutonium are the spins alone, without the orbital moments that spin–orbit coupling brings. The real moments on neptunium and plutonium, and their order, may be quite different, or they may vanish.", "r²SCAN puts the filled 5f levels of neptunium and plutonium too high and the empty ones too low, so the real gap may be much wider than r²SCAN's.", "With spin–orbit coupling a gap in r²SCAN+rVV10 is usually too narrow, so it needn't be nearer the real one than the gap without.", "r²SCAN+rVV10 can choose the wrong magnetic order, or give one to a crystal that really has none."], "caution": "Some of these results are doubtful; see the notes after them.", "structure": {"cell": {"a": 8.333, "c": 22.705}, "sites": [["Rb", "3a", 0, 0, 0], ["Rb", "9e", 0.5, 0, 0], ["Np", "3b", 0, 0, 0.5], ["Pu", "9d", 0.5, 0, 0.5], ["S", "6c", 0, 0, 0.2314], ["S", "18h", 0.1664, 0.8336, 0.5653]], "relaxed_in": "r²SCAN+rVV10", "starting_structure": "a calculated one from the Alexandria database"}, "values": {"electron_mass_mₑ": 13, "electron_masses_by_direction_mₑ": {"in the ab plane": 8.8, "along c": "over 50"}, "electron_density_of_states_mass_mₑ": 14, "effective_density_of_conduction_states_at_300_K_per_cm3": 1.4e+21, "distance_to_the_next_conduction_band_of_its_spin_eV": 0.0, "distance_to_the_conduction_bottom_of_the_other_spin_eV": 0.81, "hole_mass_mₑ": 1.9, "hole_masses_by_direction_mₑ": {"in the ab plane": 1.3, "along c": 33}, "hole_density_of_states_mass_mₑ": 1.4, "effective_density_of_valence_states_at_300_K_per_cm3": 4.3e+19, "distance_to_the_next_valence_band_of_its_spin_eV": 0.04, "distance_to_the_valence_top_of_the_other_spin_eV": 2.0}, "ground_state": {"method": "r²SCAN+rVV10", "program": "dft", "energy_above_hull_meV_per_atom": 0, "magnetic_order": "ferromagnetic"}, "notes_on_the_results": {"notes": ["Spin–orbit coupling, which is left out, takes much of r²SCAN+rVV10's gap, so the real masses may be far from these, and even several times lighter.", "Electrons: 8.82 mₑ in the ab plane and over 130 along c, with a harmonic mean of 12.8. Their density-of-states mass, that of one band with both spins which would hold as many carriers as all their valleys do, is 14.3 mₑ. At the edge's own wavevector, the next band of its spin lies 0.04 eV higher. Among the states within 0.1 eV of the edge, that vertical distance falls to zero. The other spin's edge lies about 0.81 eV higher.", "The gap of these bands, 0.61 eV, is well under HSE06's, 1.73, so their edges may be other states than the real ones, or have other shapes."]}, "run_times": {"this_property": ["r²SCAN+rVV10 single point with band energies, 5 runs (16 atoms, 256 k-points, spin-polarised): from 3.6 min (bands at 133 k-points) to 5.9 min (bands at 320 k-points) on 16 vCPUs (Intel Xeon), summing to 22 min.", "BoltzTraP2, band interpolation and Boltzmann transport (16 atoms, 18 bands, 373 irreducible k-points): 6 s on 4 vCPUs (AMD EPYC).", "Together these used 5.9 vCPU-hours."]}}